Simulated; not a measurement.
{"formula": "K3Ce3TiS8", "space_group": "R-3m", "property": "magnetic ground state among collinear orders", "method": {"name": "r²SCAN+rVV10", "program": "dft", "known_error": "On compounds of Ce, Yb and the actinides in our tests, it told rightly whether a magnet has a net moment or is an antiferromagnet in 29 of 41, and gave moments to 30 of 43 that have no magnetic order. Its competing phases and elements may have used any of our builds. Put on one zero, their energies agreed within 0.13 meV per atom in nine of ten, but about one magnetic run in fifty ended in another state."}, "notes": ["The moments are spins alone, and a site's is that within a sphere whose radius is about 0.4 of its atom's shortest bond.", "The polarisation is averaged over about 0.1 eV.", "r²SCAN leaves the 4f electron of trivalent Ce at the Fermi level, which can make an insulator a metal. A partly filled 4f shell has several states in r²SCAN, and a calculation can end in one that is up to 0.1 eV per atom above the lowest.", "r²SCAN+rVV10 can give a metal moments that are too large, or that the real one lacks, and can choose the wrong order.", "The moment on Ce is the spin alone, without the orbital moment, which opposes the spin and is usually larger."], "caution": "Some of these results are doubtful; see the notes after them.", "structure": {"cell": {"a": 8.107, "c": 22.105}, "sites": [["K", "9d", 0.5, 0, 0.5], ["Ce", "9e", 0.5, 0, 0], ["Ti", "3a", 0, 0, 0], ["S", "6c", 0, 0, 0.2621], ["S", "18h", 0.1482, 0.8518, 0.0635]], "relaxed_in": "r²SCAN+rVV10", "starting_structure": "a calculated one from the Alexandria database"}, "values": {"magnetic_order": "ferromagnetic", "kind_of_order_is_decided_in_this_method": false, "net_moment_μB_per_formula_unit": 3.0, "magnetisation_T": 0.083, "site_moments_μB": {"Ce": 0.94, "Ti": 0.13}, "spin_polarisation_at_fermi_level_percent": 100, "whole_band_gap_of_the_insulating_spin_eV": 2.03}, "ground_state": {"method": "r²SCAN+rVV10", "program": "dft", "energy_above_hull_meV_per_atom": 63}, "notes_on_the_results": {"notes": ["By their coarse meshes of k-points, the list's energies can be several meV off.", "The magnetic order is undecided, since the runs disagree on how the lowest states rank. One of them has a net moment of 0.8 μB per formula unit, and the values are for another.", "This is the lowest state found from nine collinear starts. The list's distances and energies, per Ce, are from rougher runs with fewer k-points, on the structure relaxed from parallel spins. With the two compared states relaxed and with the full k-points, the lowest of them no longer lies lower. The list leaves out further states, from 0.0 up.", "The list's differences are far larger than the final runs', so its states probably have other fillings of the orbitals, and those differences aren't couplings of the spins.", "It is a half-metal, with its gap in the minority spin."]}}